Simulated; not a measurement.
{"formula": "RbTlS", "space_group": "Pnma", "property": "Bader charges", "method": {"name": "r²SCAN+rVV10, with Bader's analysis of the density", "program": "our DFT code", "known_error": "In our tests on over 100 crystals, our DFT code's and VASP's mean charges of an element differed by 0.01 e in the median, and by about 0.3 e at most, in perchlorates, where our DFT code's match a calculation with all the electrons."}, "notes": ["A Bader charge is not an oxidation state: in a salt it's usually smaller, and in an alloy it also counts how the atoms share the space.", "Our own script averages the atoms' charges, and gives any maximum of the density on a bond between two like atoms of a non-metal or metalloid to those atoms.", "The values leave out spin–orbit coupling.", "The remaining notes are on the crystal's structure and ground state.", "The gap in r²SCAN+rVV10 is typically 20 to 30% too narrow, by our tests."], "structure": {"cell": {"a": 7.708, "b": 4.077, "c": 12.315}, "sites": [["Rb", "4c", 0.0374, 0.25, 0.21], ["Tl", "4c", 0.2967, 0.25, 0.9583], ["S", "4c", 0.1514, 0.25, 0.6137]], "relaxed_in": "r²SCAN+rVV10", "starting_structure": "a calculated one from the Open Quantum Materials Database"}, "values": {"mean_charges_e": {"Rb": 0.79, "Tl": 0.35, "S": -1.14}, "mean_basin_volumes_Å3": {"Rb": 28.2, "Tl": 36.1, "S": 32.4}}, "ground_state": {"method": "r²SCAN+rVV10", "program": "our DFT code", "energy_above_hull_meV_per_atom": 0, "magnetic_order": "none"}, "run_times": {"this_property": ["Our DFT code, r²SCAN+rVV10 single point with Bader charges (12 atoms, 135 k-points): 38 s on 4 vCPUs (Intel Xeon)."]}}